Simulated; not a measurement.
{"formula": "V2CoPtH", "space_group": "P4/mmm", "property": "orbital make-up of the electronic states", "method": {"name": "r²SCAN, with Löwdin's projections of the states", "program": "our DFT code", "known_error": "In our tests on 61 crystals, our DFT code and VASP agreed within 0.05 eV on a centre and 1 point on a share nine times in ten, but another choice of orbitals often changes a share by 10 to 60% of itself, and typically moves a centre by 0.1 eV, or by 0.3 for an early metal's d and 0.7 for a metal's p."}, "notes": ["Our DFT code projects the states on free atoms' orbitals, made orthogonal by Löwdin's method, and our own script averages over energy, so counts and shares are approximate.", "A shell's centre is the mean energy of the middle 80% of its filled states, over all its element's atoms, and its marks are the means around their 10% and 90% points. Its count includes its share of the bonds, so a formally empty shell has one too.", "Energies are from the Fermi level, and states are counted down to −12 eV, or −17 for V 3d. A shell may have gaps between its marks, so its centre is a mean and needn't be a level. Weight in a distant band can pull a mark far out, and the centre too.", "Densities of states are of both spins, and are converged to about 5%, except beside narrow peaks and in dips. Those at the Fermi level are averaged over about 0.1 eV, so beside a steep edge they take in its tail.", "The rest of the states lies in shells that aren't named, such as most elements' outer s, or in no orbital, as between the atoms. Most metals' empty p shells aren't projected on, so their neighbours' counts and shares take in part of that weight.", "These states are calculated without spin–orbit coupling, which would split Pt 5d.", "The remaining notes are on the crystal's structure and ground state.", "r²SCAN can give a metal moments that are too large, or that the real one lacks, and can choose the wrong order.", "r²SCAN puts the magnetic metals Cr, Fe and Co too low in energy beside many of their compounds, so this crystal's energy above the hull may be too high."], "structure": {"cell": {"a": 3.788, "c": 3.751}, "sites": [["V", "2e", 0, 0.5, 0.5], ["Co", "1a", 0, 0, 0], ["Pt", "1c", 0.5, 0.5, 0], ["H", "1b", 0, 0, 0.5]], "relaxed_in": "r²SCAN", "starting_structure": "a calculated one from the Open Quantum Materials Database"}, "values": {"filled_shells": {"V 3d": {"electrons_per_atom": 4.0, "centre_eV": -2.13, "lower_mark_eV": -5.5, "upper_mark_eV": -0.4}, "Co 3d": {"electrons_per_atom": 7.8, "centre_eV": -2.37, "lower_mark_eV": -4.7, "upper_mark_eV": -0.9}, "Pt 5d": {"electrons_per_atom": 8.8, "centre_eV": -4.41, "lower_mark_eV": -5.6, "upper_mark_eV": -2.0}, "H 1s": {"electrons_per_atom": 1.2, "centre_eV": -8.2, "lower_mark_eV": -9.6, "upper_mark_eV": -4.9}}, "states_at_the_fermi_level_per_eV_per_atom": 0.46, "mean_states_per_eV_per_atom_in_ranges_from_the_fermi_level": {"−1.5 to 0 eV": 0.9, "−0.3 to 0 eV": 0.48, "0 to 0.3 eV": 0.59, "0 to 1.5 eV": 0.9}, "shares_at_the_fermi_level_percent": {"V 3d": 66, "Co 3d": 17, "Pt 5d": 8, "the rest": 9}, "states_at_the_fermi_level_per_eV_per_atom_of_its_element": {"V 3d": 0.76, "Co 3d": 0.4, "Pt 5d": 0.18, "H 1s": 0.004}}, "ground_state": {"method": "r²SCAN", "program": "our DFT code", "energy_above_hull_meV_per_atom": 33, "magnetic_order": "ferrimagnetic"}, "notes_on_the_results": {"notes": ["Within 1.5 eV of the Fermi level the density of states, per eV and atom and averaged over about 0.1 eV, is highest (1.50) at the upper end of that range. Within 1.5 eV of the Fermi level it is lowest (0.46) at −0.10 eV."]}, "run_times": {"this_property": ["Our DFT code, r²SCAN single point with density of states (10 atoms, 441 k-points, 2,448-point k-mesh for the density of states, spin-polarised): 70 s on 16 vCPUs (Intel Xeon)."]}}